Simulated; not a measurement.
{"formula": "Nb2CAs", "space_group": "P6_3/mmc", "property": "relaxed structure and ground state", "method": {"name": "RPBE", "program": "dft", "in_general": "The crystal is relaxed with density functional theory in a plane-wave PAW code, using RPBE, a GGA functional, with spin. DFT starts from a learned potential's guess (PET-MAD or PET-OMat) where that lies near the starting structure, and from the starting structure too where the guess goes far. A few collinear magnetic orders are tried wherever a moment survives, and the relaxation keeps the starting symmetry unless such an order lowers it. All this is at 0 K, for perfectly ordered crystals, without zero-point energy, spin–orbit coupling, a Hubbard U or long-range dispersion forces."}, "values": {"volume_Å3_per_atom": 14.65, "density_g_per_cm3": 7.73, "formation_energy_eV_per_atom": -0.611, "band_gap_eV": 0.0, "magnetic_order": "none"}, "structure": {"cell": {"a": 3.352, "c": 12.05}, "sites": [["Nb", "4f", "1/3", "2/3", 0.5939], ["C", "2a", 0, 0, 0], ["As", "2c", "1/3", "2/3", 0.25]], "relaxed_in": "RPBE", "starting_structure": "a calculated one from the Materials Project", "before_relaxation": {"space_group": "P6_3/mmc", "cell": {"a": 3.357, "c": 11.932}, "sites": [["Nb", "4f", "1/3", "2/3", 0.5947], ["C", "2a", 0, 0, 0], ["As", "2c", "1/3", "2/3", 0.25]]}}, "notes_on_the_results": {"notes": ["Relaxed Nb₂CAs: space group P6_3/mmc, 8 atoms in the primitive cell, 14.65 Å³ per atom, 7.73 g/cm³", "Neighbours: Nb has 3 C at 2.24 Å, 3 As at 2.70 Å and 9 Nb (3 at 2.98 and 6 at 3.35 Å) [NbC₃As₃ octahedron, angles 77 to 97°]. C has 6 Nb at 2.24 Å. As has 6 Nb at 2.70 Å.", "Formation energy: −0.611 eV per atom, from bcc Nb (space group Im-3m), graphite (space group P6_3/mmc) and grey As (space group R-3m).", "Magnetism: no moments. No lower state came from starting with parallel spins.", "Band gap (RPBE): none, so it is a metal. The density of states at the Fermi level, averaged over about 0.1 eV, is 0.39 per eV per atom."]}, "run_times": {"this_calculation": ["RPBE single point, 5 runs (8 atoms): from 2 s (363 k-points, light settings) to 11 s (363 k-points, spin-polarised, light settings) on 4 vCPUs, summing to 30 s.", "RPBE relaxation (8 atoms, 484 k-points, 5 steps): 14 s on 4 vCPUs (AMD EPYC).", "RPBE single point with band energies (8 atoms, 576 k-points, bands at 184 k-points): 14 s on 4 vCPUs (Intel Xeon).", "Together these used 3.9 vCPU-minutes."]}}